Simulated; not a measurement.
{"material": "amorphous Er₁O₀.₉₁N₀.₃₉ on monolayer MoSe₂", "family": "amorphous insulators on monolayer channels", "design": {"channel": "MoSe2", "host": "Er", "guest": null, "share": 0.3, "nitrogen": 0.3}, "what": "one periodic stack of amorphous Er₁O₀.₉₁N₀.₃₉ and monolayer MoSe₂, with two interfaces", "formula": "Er51Mo12H8N21O49Se24", "method": "A stack is periodic, with one perfect trigonal prismatic sheet of 12 formula units between the two faces of a film of the insulator. The film was melted and quenched alone by the learned potential PET-MAD, with every mass set to 25 u, and four hydrogens on each face, which extra anions balance (two H₂O in an oxide). Restraints kept it within 21 Å, the anions apart, and each hydrogen on an anion near its face. That potential, with D3's dispersion, laid the sheet on the film and set the stack's height. Then r²SCAN+rVV10 relaxed its atoms for up to about eight steps at Γ, and r²SCAN at one other k-point lined up the sheet and the film's middle by the potentials at their atoms. The insulator's edges are medians over 6 cells of the glass alone, which PET-MAD quenched and r²SCAN relaxed. They are from PBE0 with 1/ε∞ of exact exchange, in one snapshot of PET-MAD's zero-point and 300 K vibrations. The sheet is cut from the 2H crystal, as r²SCAN+rVV10 relaxes that. Its edges are the free sheet's in HSE06, each moved as spin–orbit coupling moves r²SCAN's. The code is our DFT code, but for the crystal, the spin–orbit shifts and the glass's ε∞, which are VASP's.", "check_against_measurements": {"summary": "This method failed its check, against 20 barriers for holes by photoemission on MoS₂ and WS₂ of one or more layers. A change of insulator was 1.31 eV off (root mean square), where 0.5 was allowed and predicting no change gives 1.28. The values were 1.0 eV off, and the worst, one each of TiO₂ and ZnO, 2.5 eV. Three changes of channel on silica were 0.95 eV off, against 0.57. Six conduction edges by internal photoemission were from 0.4 eV too low to 1.4 eV too high. These figures are from before hydrogen was tethered to the anions in the melt. The channel's gap, which the barrier for electrons subtracts, is unchecked, as are the density, the permittivity and the bonds.", "properties": {}}, "known_limit": "Where our DFT code holds a lanthanide's 4f shell in the core, it uses pslibrary's PAW files with an added f projector. That projector was set by agreement with VASP, so a repeat in VASP isn't wholly independent.", "caveats": ["The barriers rest on the dipoles of the film's faces, which the potential and the assumed amount of hydrogen set, and the standard errors leave that out. The potential feels no long-range field, and nothing keeps a film unpolarised. So a stack's barriers are for the film's middle, between faces whose own can differ by 2 eV. An insulator that is grown on a sheet may meet it quite differently, and its screening of the sheet's gap isn't included.", "A stack has a gap if r²SCAN gives it over 0.3 eV at its one k-point. The others are averaged in, and the mean is unsound if they are the majority.", "The learned potential treated Er as Y. DFT has Er with its 4f shell in the core, so the edges leave out any 4f levels.", "By our own rule, a cell is partly crystallised if its cations' strongest Bragg peak is over half a perfect crystal's. Glassy ones have 0.15 to 0.4 of it, and some lie between.", "The hybrid's gaps of these glasses can miss those of real films by about 2 eV either way. Silica's is 9.9 eV against a measured 8.9 (Afanas'ev and Stesmans, 2000).", "The quick quench leaves defects in some films, such as molecules of water, or silicon with under four anions."], "this_stack": {"electron_barrier_ev": null, "hole_barrier_ev": null, "r2scan_gap_at_one_k_point_ev": 0.22}, "mean_of_all_stacks": {"electron_barrier_ev": null, "hole_barrier_ev": null, "percent_with_a_gap": 25.0}, "partly_crystallised": false, "strongest_bragg_peak_of_the_cations": 0.304, "closest_pair_across_without_hydrogen": {"atoms": "Se–O", "angstrom": 2.95}, "hydrogens_on_no_anion": 0, "oxygens_with_two_or_more_hydrogens": 0, "quench_ps": 14.1, "structure_from_learned_potential": {"lattice_angstrom": [[11.46, 0.0, 0.0], [-5.73, 9.924, 0.0], [0.0, 0.0, 24.99]], "sites_fractional": [["Mo", 0.1822, 0.6876, 0.0482], ["Se", 0.8498, 0.3574, 0.9845], ["Se", 0.8476, 0.3546, 0.1151], ["Mo", 0.3489, 0.0186, 0.0474], ["Se", 0.0151, 0.6854, 0.9812], ["Se", 0.0157, 0.6891, 0.1151], ["Mo", 0.1821, 0.1873, 0.0465], ["Se", 0.8496, 0.8543, 0.9803], ["Se", 0.8474, 0.851, 0.112], ["Mo", 0.3488, 0.5188, 0.0463], ["Se", 0.0138, 0.1875, 0.9807], ["Se", 0.0164, 0.1868, 0.1134], ["Mo", 0.5144, 0.8541, 0.047], ["Se", 0.1787, 0.5186, 0.9819], ["Se", 0.1822, 0.5192, 0.1133], ["Mo", 0.5141, 0.3514, 0.0467], ["Se", 0.1825, 0.0195, 0.9806], ["Se", 0.1814, 0.0208, 0.1117], ["Mo", 0.6826, 0.6856, 0.0455], ["Se", 0.3488, 0.3516, 0.98], ["Se", 0.3492, 0.3538, 0.1129], ["Mo", 0.8488, 0.0203, 0.0475], ["Se", 0.5146, 0.687, 0.9798], ["Se", 0.5193, 0.6883, 0.11], ["Mo", 0.6807, 0.186, 0.0488], ["Se", 0.3472, 0.8522, 0.9808], ["Se", 0.3492, 0.8526, 0.1146], ["Mo", 0.8486, 0.5227, 0.049], ["Se", 0.5159, 0.1845, 0.981], ["Se", 0.5134, 0.1864, 0.114], ["Mo", 0.0157, 0.853, 0.0468], ["Se", 0.6837, 0.5188, 0.9804], ["Se", 0.6772, 0.5183, 0.1132], ["Mo", 0.0147, 0.3525, 0.0486], ["Se", 0.6814, 0.0193, 0.9822], ["Se", 0.6819, 0.0192, 0.1144], ["N", 0.2183, 0.606, 0.3055], ["Er", 0.3396, 0.8242, 0.8037], ["N", 0.7048, 0.9325, 0.6908], ["N", 0.7472, 0.6035, 0.2502], ["Er", 0.7862, 0.0897, 0.2738], ["O", 0.9828, 0.0904, 0.6362], ["O", 0.8441, 0.6584, 0.7642], ["N", 0.259, 0.3877, 0.8448], ["O", 0.7922, 0.4537, 0.3351], ["O", 0.8638, 0.5377, 0.6403], ["Er", 0.5692, 0.7496, 0.3958], ["Er", 0.2938, 0.0995, 0.4386], ["Er", 0.5106, 0.7116, 0.7015], ["O", 0.5805, 0.4851, 0.4085], ["Er", 0.4302, 0.1316, 0.5786], ["O", 0.723, 0.1695, 0.5764], ["O", 0.4727, 0.1187, 0.4914], ["O", 0.2663, 0.6405, 0.5335], ["O", 0.5365, 0.1251, 0.6537], ["Er", 0.6355, 0.5208, 0.7393], ["O", 0.4514, 0.167, 0.3707], ["O", 0.5798, 0.3769, 0.5802], ["N", 0.7882, 0.832, 0.423], ["Er", 0.3867, 0.8563, 0.4996], ["Er", 0.4865, 0.1587, 0.7357], ["N", 0.8955, 0.3126, 0.2606], ["Er", 0.7538, 0.6319, 0.3405], ["Er", 0.5123, 0.4335, 0.4961], ["Er", 0.6438, 0.3336, 0.3945], ["O", 0.4188, 0.7914, 0.6465], ["Er", 0.924, 0.3496, 0.3516], ["O", 0.8546, 0.094, 0.499], ["O", 0.2987, 0.1833, 0.6208], ["Er", 0.0651, 0.8902, 0.7865], ["O", 0.971, 0.6515, 0.5445], ["Er", 0.9988, 0.8583, 0.4089], ["O", 0.341, 0.6482, 0.7614], ["O", 0.1334, 0.6303, 0.6798], ["O", 0.615, 0.6345, 0.5275], ["N", 0.5542, 0.8615, 0.8307], ["O", 0.1097, 0.9662, 0.4825], ["O", 0.5455, 0.2142, 0.8186], ["Er", 0.1976, 0.6543, 0.3886], ["O", 0.4173, 0.9672, 0.2885], ["Er", 0.7637, 0.4146, 0.2481], ["O", 0.0172, 0.4052, 0.536], ["O", 0.5982, 0.8921, 0.3255], ["Er", 0.5087, 0.0006, 0.3748], ["O", 0.2855, 0.6717, 0.8685], ["Er", 0.3708, 0.4324, 0.3727], ["O", 0.961, 0.9848, 0.7412], ["O", 0.1959, 0.1041, 0.8158], ["Er", 0.0553, 0.5548, 0.5987], ["O", 0.3105, 0.876, 0.4203], ["N", 0.9436, 0.3354, 0.652], ["Er", 0.4389, 0.6217, 0.8361], ["O", 0.8073, 0.2134, 0.8871], ["Er", 0.0756, 0.5519, 0.8534], ["Er", 0.6862, 0.1595, 0.4883], ["O", 0.7227, 0.378, 0.4768], ["Er", 0.742, 0.3209, 0.6412], ["O", 0.1659, 0.0429, 0.3679], ["Er", 0.9467, 0.563, 0.727], ["Er", 0.0743, 0.1979, 0.8145], ["O", 0.9337, 0.1468, 0.34], ["Er", 0.1759, 0.4737, 0.7165], ["Er", 0.2094, 0.451, 0.483], ["N", 0.07, 0.8813, 0.6594], ["Er", 0.0832, 0.1036, 0.3036], ["N", 0.8451, 0.136, 0.7936], ["Er", 0.7882, 0.6334, 0.8527], ["O", 0.4333, 0.3209, 0.7327], ["Er", 0.424, 0.3981, 0.6336], ["O", 0.5438, 0.3096, 0.2529], ["O", 0.9226, 0.8321, 0.3202], ["O", 0.9895, 0.6672, 0.4107], ["O", 0.1038, 0.7226, 0.8072], ["O", 0.724, 0.3645, 0.7293], ["O", 0.1206, 0.2616, 0.7316], ["O", 0.3176, 0.3065, 0.4486], ["N", 0.1599, 0.9717, 0.2472], ["O", 0.3364, 0.5211, 0.6569], ["Er", 0.5965, 0.9749, 0.6265], ["Er", 0.1711, 0.4361, 0.2534], ["Er", 0.4082, 0.7661, 0.2723], ["O", 0.606, 0.6862, 0.772], ["Er", 0.8573, 0.8629, 0.6641], ["Er", 0.7505, 0.601, 0.587], ["Er", 0.9388, 0.2129, 0.577], ["N", 0.3577, 0.5945, 0.4217], ["O", 0.3562, 0.4365, 0.5509], ["N", 0.2943, 0.9138, 0.5741], ["Er", 0.078, 0.8745, 0.5629], ["N", 0.7281, 0.1894, 0.3925], ["Er", 0.1543, 0.0991, 0.6851], ["N", 0.6255, 0.6085, 0.6583], ["Er", 0.4284, 0.6469, 0.5787], ["Er", 0.737, 0.8554, 0.5119], ["N", 0.2703, 0.3157, 0.2909], ["Er", 0.7527, 0.9003, 0.7917], ["Er", 0.8989, 0.1531, 0.707], ["O", 0.5416, 0.599, 0.3233], ["O", 0.5721, 0.4983, 0.8367], ["O", 0.8896, 0.8508, 0.8417], ["Er", 0.5076, 0.4919, 0.2473], ["Er", 0.2574, 0.8519, 0.6658], ["Er", 0.8189, 0.046, 0.4123], ["O", 0.8577, 0.4929, 0.8588], ["O", 0.0081, 0.4422, 0.7778], ["N", 0.3806, 0.5879, 0.2205], ["N", 0.9086, 0.0133, 0.2361], ["Er", 0.9392, 0.5182, 0.4738], ["N", 0.0568, 0.4496, 0.4228], ["N", 0.3054, 0.961, 0.7445], ["N", 0.5899, 0.9311, 0.4455], ["Er", 0.4003, 0.2897, 0.8297], ["Er", 0.9129, 0.8172, 0.236], ["O", 0.5658, 0.8576, 0.5533], ["O", 0.8562, 0.8267, 0.5759], ["Er", 0.3781, 0.134, 0.289], ["Er", 0.767, 0.2979, 0.8164], ["H", 0.1911, 0.989, 0.2082], ["H", 0.9383, 0.0556, 0.199], ["H", 0.3789, 0.5944, 0.18], ["H", 0.1862, 0.9038, 0.2611], ["H", 0.8122, 0.1209, 0.8329], ["H", 0.5718, 0.9227, 0.8632], ["H", 0.2451, 0.3981, 0.8849], ["H", 0.748, 0.1957, 0.9169]]}, "structure_after_r2scan": {"lattice_angstrom": [[11.46, 0.0, 0.0], [-5.73, 9.924, 0.0], [0.0, 0.0, 24.99]], "sites_fractional": [["Mo", 0.1677, 0.7288, 0.0446], ["Se", 0.836, 0.3993, 0.9799], ["Se", 0.8324, 0.3964, 0.1132], ["Mo", 0.3347, 0.0622, 0.0432], ["Se", 0.0003, 0.7277, 0.9779], ["Se", 0.002, 0.7317, 0.1117], ["Mo", 0.1683, 0.2293, 0.0436], ["Se", 0.836, 0.8979, 0.9765], ["Se", 0.8337, 0.8938, 0.1097], ["Mo", 0.3344, 0.5624, 0.0434], ["Se", 0.002, 0.2314, 0.9782], ["Se", 0.0022, 0.2278, 0.1117], ["Mo", 0.5008, 0.8965, 0.0423], ["Se", 0.1633, 0.5595, 0.9785], ["Se", 0.1701, 0.5631, 0.1117], ["Mo", 0.5014, 0.3959, 0.0429], ["Se", 0.168, 0.0631, 0.9764], ["Se", 0.1687, 0.0631, 0.1099], ["Mo", 0.6681, 0.73, 0.0425], ["Se", 0.3346, 0.396, 0.9766], ["Se", 0.3348, 0.3949, 0.1095], ["Mo", 0.8358, 0.063, 0.0442], ["Se", 0.4999, 0.7281, 0.9757], ["Se", 0.5031, 0.7327, 0.1082], ["Mo", 0.6683, 0.2307, 0.0449], ["Se", 0.3323, 0.894, 0.9764], ["Se", 0.3361, 0.8966, 0.11], ["Mo", 0.8342, 0.5636, 0.0458], ["Se", 0.5024, 0.2291, 0.9768], ["Se", 0.4995, 0.2293, 0.1103], ["Mo", 0.0018, 0.8966, 0.0435], ["Se", 0.6707, 0.5634, 0.9766], ["Se", 0.6645, 0.5631, 0.1104], ["Mo", 0.9997, 0.3953, 0.0465], ["Se", 0.6698, 0.0649, 0.9777], ["Se", 0.6674, 0.0615, 0.1104], ["N", 0.2771, 0.6128, 0.3119], ["Er", 0.3391, 0.8047, 0.802], ["N", 0.697, 0.9177, 0.69], ["N", 0.762, 0.5823, 0.2572], ["Er", 0.803, 0.0752, 0.2841], ["O", 0.9834, 0.0731, 0.638], ["O", 0.8382, 0.6491, 0.7613], ["N", 0.2519, 0.3485, 0.8412], ["O", 0.7892, 0.4197, 0.3433], ["O", 0.8648, 0.5276, 0.6296], ["Er", 0.5854, 0.732, 0.4013], ["Er", 0.3036, 0.0738, 0.4392], ["Er", 0.5026, 0.6953, 0.6994], ["O", 0.5928, 0.4636, 0.4154], ["Er", 0.4233, 0.1249, 0.5795], ["O", 0.7404, 0.1517, 0.581], ["O", 0.4799, 0.0894, 0.4962], ["O", 0.2656, 0.6319, 0.5337], ["O", 0.5493, 0.1357, 0.6469], ["Er", 0.6291, 0.5073, 0.7356], ["O", 0.4635, 0.1424, 0.3756], ["O", 0.5573, 0.37, 0.5731], ["N", 0.7953, 0.8201, 0.4317], ["Er", 0.392, 0.8546, 0.5051], ["Er", 0.4987, 0.1537, 0.7294], ["N", 0.9002, 0.2943, 0.269], ["Er", 0.7687, 0.6051, 0.3517], ["Er", 0.4966, 0.4336, 0.4976], ["Er", 0.6484, 0.3078, 0.4052], ["O", 0.4132, 0.7742, 0.6441], ["Er", 0.9263, 0.328, 0.3587], ["O", 0.8635, 0.0802, 0.5023], ["O", 0.2942, 0.1692, 0.627], ["Er", 0.0382, 0.8643, 0.778], ["O", 0.9997, 0.6504, 0.5395], ["Er", 0.9967, 0.8466, 0.4127], ["O", 0.3366, 0.6322, 0.7584], ["O", 0.1311, 0.6202, 0.6747], ["O", 0.6026, 0.6328, 0.5328], ["N", 0.544, 0.8293, 0.8363], ["O", 0.1196, 0.9473, 0.4832], ["O", 0.5572, 0.2209, 0.8112], ["Er", 0.246, 0.6407, 0.3941], ["O", 0.4476, 0.9592, 0.2904], ["Er", 0.7647, 0.3886, 0.2585], ["O", 0.0219, 0.3882, 0.536], ["O", 0.6206, 0.8783, 0.3323], ["Er", 0.5256, 0.9817, 0.3798], ["O", 0.2643, 0.6243, 0.864], ["Er", 0.3891, 0.411, 0.3787], ["O", 0.9441, 0.9841, 0.7419], ["O", 0.1917, 0.0884, 0.789], ["Er", 0.0678, 0.5467, 0.5928], ["O", 0.3201, 0.8554, 0.4235], ["N", 0.9549, 0.3304, 0.6526], ["Er", 0.4247, 0.5936, 0.8297], ["O", 0.8693, 0.2789, 0.881], ["Er", 0.0563, 0.555, 0.8496], ["Er", 0.6946, 0.1362, 0.4945], ["O", 0.7463, 0.3478, 0.4821], ["Er", 0.7575, 0.3139, 0.637], ["O", 0.1784, 0.0263, 0.3689], ["Er", 0.9421, 0.5685, 0.7138], ["Er", 0.062, 0.1695, 0.8079], ["O", 0.9495, 0.132, 0.3478], ["Er", 0.1608, 0.4614, 0.7127], ["Er", 0.2063, 0.4399, 0.488], ["N", 0.0618, 0.8584, 0.6842], ["Er", 0.1005, 0.0974, 0.3082], ["N", 0.8344, 0.1335, 0.7896], ["Er", 0.7644, 0.6306, 0.8447], ["O", 0.4319, 0.3092, 0.7278], ["Er", 0.4109, 0.3844, 0.6324], ["O", 0.5471, 0.2895, 0.2603], ["O", 0.9236, 0.8143, 0.3277], ["O", 0.9282, 0.6395, 0.4131], ["O", 0.1192, 0.7418, 0.812], ["O", 0.7294, 0.3669, 0.722], ["O", 0.1094, 0.252, 0.7296], ["O", 0.3301, 0.2746, 0.4504], ["N", 0.1686, 0.9566, 0.2518], ["O", 0.3277, 0.5081, 0.6565], ["Er", 0.5859, 0.9643, 0.6296], ["Er", 0.2092, 0.4401, 0.2626], ["Er", 0.4505, 0.7665, 0.275], ["O", 0.6061, 0.6769, 0.7689], ["Er", 0.8584, 0.8582, 0.6652], ["Er", 0.7313, 0.5864, 0.5882], ["Er", 0.9485, 0.201, 0.5791], ["N", 0.3766, 0.5627, 0.43], ["O", 0.3403, 0.4254, 0.552], ["N", 0.2886, 0.9071, 0.5781], ["Er", 0.0767, 0.8569, 0.5594], ["N", 0.7351, 0.1653, 0.3974], ["Er", 0.1535, 0.0951, 0.6926], ["N", 0.6141, 0.5906, 0.657], ["Er", 0.4272, 0.6411, 0.5794], ["Er", 0.7335, 0.8474, 0.5165], ["N", 0.2838, 0.3088, 0.2975], ["Er", 0.7365, 0.893, 0.7882], ["Er", 0.8918, 0.1394, 0.7052], ["O", 0.5596, 0.5801, 0.3316], ["O", 0.5546, 0.4812, 0.8286], ["O", 0.876, 0.8479, 0.8365], ["Er", 0.5275, 0.4785, 0.2572], ["Er", 0.2551, 0.8373, 0.6667], ["Er", 0.8244, 0.0278, 0.4176], ["O", 0.8424, 0.5022, 0.8546], ["O", 0.0, 0.4593, 0.7728], ["N", 0.4122, 0.5802, 0.2233], ["N", 0.9177, 0.9973, 0.2428], ["Er", 0.9451, 0.5139, 0.4719], ["N", 0.0713, 0.4579, 0.4222], ["N", 0.3604, 0.9449, 0.7384], ["N", 0.5975, 0.9078, 0.4493], ["Er", 0.3934, 0.2744, 0.8164], ["Er", 0.9195, 0.8009, 0.247], ["O", 0.5632, 0.8571, 0.5558], ["O", 0.8588, 0.8091, 0.5789], ["Er", 0.39, 0.1102, 0.2957], ["Er", 0.7761, 0.3133, 0.8081], ["H", 0.197, 0.9738, 0.2125], ["H", 0.9475, 0.0415, 0.2059], ["H", 0.4196, 0.5826, 0.1827], ["H", 0.1936, 0.8865, 0.2642], ["H", 0.8156, 0.1329, 0.8298], ["H", 0.5515, 0.8877, 0.8688], ["H", 0.2175, 0.3891, 0.8693], ["H", 0.7947, 0.2204, 0.9041]]}, "definitions": "The barrier for holes is the channel's valence edge less the insulator's, and that for electrons is the insulator's conduction edge less the channel's. By our own rule, the glass's valence edge passes over one filled level for every 20 anions, which in oxides usually puts it 0.2 to 0.7 eV under the highest, and with nitrogen can put it further. Its conduction edge passes over up to as many empty levels that are spread over fewer than ten atoms.", "notes_on_the_results": {"why_null": "Most of this design's stacks have no gap, so charge can cross their interfaces and pin the line-up. The mean barriers are left null, as are those of each stack with no gap."}, "run_times": ["r²SCAN and HSE06 on the channel in our DFT code, 2 runs (3 to 12 atoms): 10 to 58 s each on 16 vCPUs (AMD EPYC).", "melt, quench and vibrations of the glass with PET-MAD, 6 runs (99 atoms): 1,935 to 2,659 s each on 4 vCPUs (AMD EPYC).", "r²SCAN relaxation of the glass in our DFT code, 6 runs (99 atoms): 198 to 2,080 s each on 16 vCPUs (AMD EPYC, Intel Xeon).", "levels of the glass in our DFT code, once with HSE06 and twice with dielectric-dependent PBE0, 6 runs (99 atoms): 238 to 650 s each on 16 vCPUs (AMD EPYC, Intel Xeon).", "melt and quench of the film with PET-MAD, 16 runs (129 atoms): 1,368 to 2,570 s each on 4 vCPUs (AMD EPYC, Intel Xeon).", "relaxation of the sheet on the film with PET-MAD and D3, 16 runs (165 atoms): 214 to 756 s each on 4 vCPUs (AMD EPYC).", "r²SCAN+rVV10 relaxation of the stack in our DFT code, 16 runs (165 atoms): 118 to 369 s each on 16 vCPUs (AMD EPYC, Intel Xeon)."]}